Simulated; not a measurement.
{"property": "core-level binding energies and their shifts (XPS)", "surface": "amorphous Al₂O₃ with 7.2 OH per nm²", "species": "Si(nPr)Cl3 (trichloro(propyl)silane), after a reaction on the surface. It is split into C3H7Cl2Si (bonded to the surface's O) and Cl (with no bond to the surface). Within the adsorbate 1 Si–Cl bond opened.", "structure_from": "r²SCAN+rVV10 in our DFT code relaxed it, after a search with a learned potential. That search was for the whole adsorbate and met this product on the way, so other products may lie lower, and the barrier to it wasn't calculated. In that functional it lies at -1.47 eV from the clean slab and the free adsorbate.", "series": ["Core levels of the products of the adsorption of Si(nPr)Cl3 on hydroxylated amorphous oxides, changing the oxide"], "slab": "The slab was cut from a glass that the learned potential PET-MAD-S 1.6 quenched from the melt, and that r²SCAN+rVV10 relaxed to zero stress. Its lower part is held, and carries three split water molecules. That potential placed the water, and annealed the slab, and r²SCAN+rVV10 then chose among several forms. Here its cell has 36 Al, 61 O, 21 H, Si, 3 C and 3 Cl in all, on 1.11 nm², which makes 0.90 of the added species per nm². This is one patch of 1.1 nm² of one glass, whose sites differ from each other and from other patches'. The clean face is metastable, as a rearranged form of a slab of 111 atoms lies about 1.0 eV lower in r²SCAN+rVV10.", "definition": "A binding energy is the energy that takes one electron out of that atom's core shell, with the other electrons relaxed and the nuclei held, as in the main line of an X-ray photoelectron spectrum (XPS). It counts from the clean face's vacuum level, with the substrate's own lines held where they are on the clean face, as spectra are aligned in practice. A measured spectrum counts from the sample's Fermi level, and so lies several eV lower, so it's the distances between the lines here, the substrate's included, that compare with one. A shift is this line less the other, so that a positive one is a higher binding energy. Its initial-state part is the change in the depth of the shell's Kohn–Sham level without a hole, and its final-state part is the rest, which is negative where the hole is better screened. Satellites, multiplets and vibrations are left out.", "method": "Plane-wave PAW DFT in VASP 6.6.1, in r²SCAN, HSE06 and PBEsol, all on that one structure, with a cutoff of 450 eV, real-space projectors, Gaussian smearing of 0.05 eV, the Γ point, and the Coulomb kernel cut off across the vacuum. The PAW files are Al_GW, O, H, Si_GW, C and Cl_GW. Each energy is the difference of two self-consistent total energies, with and without the hole (ΔSCF). The hole is spherical and has no spin, and the rest of the core is frozen. The runs have no spin. The electron leaves the slab. Our own classical correction turns the thin slab, with a hole in every cell, into a thick solid with one hole. It treats the hole as a charge in a layered dielectric (after Komsa and Pasquarello, Phys. Rev. Lett. 110, 095505, 2013), whose permittivity is the slab's own answer to a field in r²SCAN. With a hole the bands' fillings are held, with few or no empty bands, so VASP's warnings of too few bands and of their order are expected. The energy is minimised until a step gains under 3 meV, or for at most 16 steps (twice, if those still gain over 30), in PBEsol from the ground state's orbitals, and then in each other functional from the last one's. That aims at the state which grows out of the ground state, though where the hole pulls an empty level down, electrons can drift into it. Charges are Bader's, from critic2, and count the hole's own. They're only a rough guide to a shift, since a hole makes its atom's basin swell, and the border between two atoms of one element moves easily. So a species' gain of Bader electrons overstates what the hole draws from the slab, most of all where its atom is bonded to the surface. A bond here is a distance within about 0.4 Å of the sum of two covalent radii. For H that is 0.3 Å, so a line's fragment may be named without an H that bridges to the surface.", "scale": "The calculation gives only differences, so each functional is made to match one measured line of each element, which no shift depends on: Si 2p3/2 at 107.1 eV in SiH4 gas (our estimate from the 107.3 eV that Ozaki et al., 2016 give for Si 2p, which we take for the doublet's centre); Cl 2p3/2 at 207.39 eV in HCl gas (as given by Beach, 1985); C 1s at 290.84 eV in CH4 gas (as given by Wang and Chong, 2025); O 1s at 539.9 eV in H2O gas (as given by Ozaki et al., 2016); Al 2p3/2 at 72.7 eV from the Fermi level in aluminium (as given by Preobrajenski et al., 2021), with HSE06 made to match r²SCAN on AlCl3 gas instead. ", "known_errors": "Our lab check was on OH, water and small molecules on oxides, half of them on TiO₂. r²SCAN missed 14 measured shifts between two lines of one element in one sample by 0.30 eV on average, or 11% of their mean size (HSE06 by 0.31 eV and PBEsol by 0.29 eV), and by 1.1 at most, and had the right sign in 14 of the 14 of 0.2 eV or more. It missed 4 distances between lines of unlike elements by 0.34 eV on average, or 0.16% (HSE06 by 0.26 eV and PBEsol by 0.53 eV), and by 0.5 at most. That met our own marks. It had no case like this one, with such a species on this sort of substrate, so these values' errors may be larger. The scale of Al is set in a metallic crystal, and carries over to other materials less well. On such scales r²SCAN's binding energies of gases were off from measurements by -0.1 to +0.1 eV for Sn, -1.2 to -0.3 eV for Ti, -1.1 to -0.3 eV for Cr, +0.3 to +0.4 eV for Fe and +0.2 to +0.9 eV for Co (at most 0.3%), and no other element was tested. A distance between such a line and another element's has that error too, and shifts between like compounds should be surer. On the molecules by which we chose the PAW files, r²SCAN's shifts differed on average from those of all-electron PySCF, whose whole core relaxes, by 0.18 eV for Si (7%; 6 molecules; 0.11 eV in the final-state part alone), 0.09 eV for Cl (3%; 7 molecules; 0.03 eV in the final-state part alone), 0.05 eV for C (1%; 10 molecules; 0.03 eV in the final-state part alone), 0.03 eV for O (2%; 8 molecules; 0.05 eV in the final-state part alone) and 0.15 eV for Al (6%; 6 molecules; 0.09 eV in the final-state part alone). In tests on a few insulators and semiconductors, a line moved by 0.03 eV on average and 0.16 at most with the holes twice as far apart, at the same coverage (21 holes, in PBEsol); by 0.03 eV on average and 0.10 at most with a thicker slab (9 holes, in PBEsol); by 0.01 eV on average and 0.08 at most with a finer k-mesh (15 holes, in PBEsol); by 0.03 eV on average and 0.13 at most with a cutoff of 600 eV and exact projectors (9 holes, in r²SCAN). Between our thin slabs of one compound, the distance of the substrate's own lines from each other varies by up to about 0.4 eV (0.7 in SrTiO₃). No shift of a surface species from a free molecule was checked against measurements, and such a one also has the error of the face's vacuum level. The lines are for this coverage, and include the field of the species in the other cells. In three PBEsol tests outside metals, a quarter of the coverage moved a line by 0.14 to 0.37 eV, or 14 to 27% of the species' change to the vacuum level. A line also depends on its structure: bonds 0.02 Å shorter moved one molecule's Hf 4f by 0.22 eV.", "substrate": {"about": "Its own lines are of a hole on one atom near the clean slab's middle, which is only 5 Å under its outermost atoms, moved by their initial-state shifts to the mean of that element's atoms there.", "binding_energy_eV": {"Al 2p3/2": {"r²SCAN": 79.2, "HSE06": 79.16, "PBEsol": 78.93}, "O 1s": {"r²SCAN": 536.03, "HSE06": 535.99, "PBEsol": 536.04}}, "standard_deviation_of_those_atoms'_levels_in_r²SCAN_eV": {"Al": 0.38, "O": 0.44}, "electronic_permittivity_in_the_slab's_middle_in_r²SCAN": 2.8, "change_of_the_vacuum_level_from_the_clean_face's_in_r²SCAN_eV": 0.16}, "lines": [{"line": "Si 2p3/2", "atom": "Si1", "which_is": "Si in C3H7Cl2Si, bonded to C and 2 Cl, and to O of the surface", "atoms_like_it_with_itself": 1, "bond_lengths_ang": {"C": [1.84], "Cl": [2.04, 2.05], "surface O": [1.66]}, "height_over_the_clean_face's_outermost_heavy_atom_ang": 0.7, "binding_energy_eV": {"r²SCAN": 108.03, "HSE06": 108.1, "PBEsol": 107.82}, "shifts": [{"from": "free Si(nPr)Cl3's Si bonded to C and 3 Cl", "eV": {"r²SCAN": -0.87, "HSE06": -0.87, "PBEsol": -0.94}, "initial-state_part_in_r²SCAN_eV": -0.2, "final-state_part_in_r²SCAN_eV": -0.67}], "in_r²SCAN": {"bader_charge_without_and_with_the_hole_e": [2.92, 2.36], "species'_gain_of_bader_electrons_with_the_hole": 0.2, "correction_for_the_hole's_images_already_included_eV": 3.15}}, {"line": "Cl 2p3/2", "atom": "Cl2", "which_is": "Cl in C3H7Cl2Si, bonded to Si", "atoms_like_it_with_itself": 2, "bond_lengths_ang": {"Si": [2.05]}, "height_over_the_clean_face's_outermost_heavy_atom_ang": 0.6, "binding_energy_eV": {"r²SCAN": 205.3, "HSE06": 205.3, "PBEsol": 205.21}, "shifts": [{"from": "free Si(nPr)Cl3's Cl bonded to Si", "eV": {"r²SCAN": -0.85, "HSE06": -0.84, "PBEsol": -0.92}, "initial-state_part_in_r²SCAN_eV": -0.04, "final-state_part_in_r²SCAN_eV": -0.81}], "in_r²SCAN": {"bader_charge_without_and_with_the_hole_e": [-0.76, 0.02], "species'_gain_of_bader_electrons_with_the_hole": 0.08, "correction_for_the_hole's_images_already_included_eV": 3.13}}, {"line": "C 1s", "atom": "C3", "which_is": "C in C3H7Cl2Si, bonded to 2 H, C and Si", "atoms_like_it_with_itself": 1, "bond_lengths_ang": {"H": [1.1, 1.1], "C": [1.54], "Si": [1.84]}, "height_over_the_clean_face's_outermost_heavy_atom_ang": 2.4, "binding_energy_eV": {"r²SCAN": 289.63, "HSE06": 289.69, "PBEsol": 289.68}, "shifts": [{"from": "free Si(nPr)Cl3's C bonded to 2 H, C and Si", "eV": {"r²SCAN": -0.97, "HSE06": -0.97, "PBEsol": -1.02}, "initial-state_part_in_r²SCAN_eV": -0.31, "final-state_part_in_r²SCAN_eV": -0.66}], "in_r²SCAN": {"bader_charge_without_and_with_the_hole_e": [-0.71, -1.4], "species'_gain_of_bader_electrons_with_the_hole": 0.08, "correction_for_the_hole's_images_already_included_eV": 3.32}}, {"line": "Cl 2p3/2", "atom": "Cl4", "which_is": "Cl (which has no bond to the surface)", "atoms_like_it_with_itself": 1, "hydrogen_bonds": ["accepted from O, 1.98 Å from the H", "accepted from O, 1.80 Å from the H"], "height_over_the_clean_face's_outermost_heavy_atom_ang": 0.4, "binding_energy_eV": {"r²SCAN": 202.93, "HSE06": 202.86, "PBEsol": 202.97}, "shifts": [{"from": "free Si(nPr)Cl3's Cl bonded to Si", "eV": {"r²SCAN": -3.22, "HSE06": -3.28, "PBEsol": -3.16}, "initial-state_part_in_r²SCAN_eV": -2.2, "final-state_part_in_r²SCAN_eV": -1.02}], "in_r²SCAN": {"bader_charge_without_and_with_the_hole_e": [-0.73, 0.06], "species'_gain_of_bader_electrons_with_the_hole": 0.16, "correction_for_the_hole's_images_already_included_eV": 3.06}}, {"line": "C 1s", "atom": "C5", "which_is": "C in C3H7Cl2Si, bonded to 2 H and 2 C", "atoms_like_it_with_itself": 1, "bond_lengths_ang": {"H": [1.09, 1.1], "C": [1.52, 1.54]}, "height_over_the_clean_face's_outermost_heavy_atom_ang": 2.4, "binding_energy_eV": {"r²SCAN": 290.06, "HSE06": 290.09, "PBEsol": 290.06}, "shifts": [{"from": "free Si(nPr)Cl3's C bonded to 2 H and 2 C", "eV": {"r²SCAN": -0.95, "HSE06": -0.95, "PBEsol": -0.99}, "initial-state_part_in_r²SCAN_eV": -0.26, "final-state_part_in_r²SCAN_eV": -0.69}], "in_r²SCAN": {"bader_charge_without_and_with_the_hole_e": [0.05, -1.07], "species'_gain_of_bader_electrons_with_the_hole": 0.06, "correction_for_the_hole's_images_already_included_eV": 3.36}}, {"line": "C 1s", "atom": "C6", "which_is": "C in C3H7Cl2Si, bonded to 3 H and C", "atoms_like_it_with_itself": 1, "bond_lengths_ang": {"H": [1.09, 1.09, 1.09], "C": [1.52]}, "height_over_the_clean_face's_outermost_heavy_atom_ang": 3.8, "binding_energy_eV": {"r²SCAN": 289.85, "HSE06": 289.87, "PBEsol": 289.84}, "shifts": [{"from": "free Si(nPr)Cl3's C bonded to 3 H and C", "eV": {"r²SCAN": -0.93, "HSE06": -0.93, "PBEsol": -0.97}, "initial-state_part_in_r²SCAN_eV": -0.36, "final-state_part_in_r²SCAN_eV": -0.57}], "in_r²SCAN": {"bader_charge_without_and_with_the_hole_e": [0.14, -1.07], "species'_gain_of_bader_electrons_with_the_hole": 0.06, "correction_for_the_hole's_images_already_included_eV": 3.52}}, {"line": "O 1s", "atom": "O7", "which_is": "surface O bonded to H and Al, and to Si of the species", "atoms_like_it_with_itself": 1, "bond_lengths_ang": {"H": [1.06], "Al": [1.98], "species Si": [1.66]}, "hydrogen_bonds": ["donated to Cl, 1.80 Å from the H"], "height_over_the_clean_face's_outermost_heavy_atom_ang": -0.4, "binding_energy_eV": {"r²SCAN": 538.1, "HSE06": 538.07, "PBEsol": 538.02}, "shifts": [{"from": "the substrate's own line", "eV": {"r²SCAN": 2.07, "HSE06": 2.08, "PBEsol": 1.98}, "initial-state_part_in_r²SCAN_eV": 1.84, "final-state_part_in_r²SCAN_eV": 0.23}], "in_r²SCAN": {"bader_charge_without_and_with_the_hole_e": [-1.55, -0.92], "correction_for_the_hole's_images_already_included_eV": 3.04}}], "agreement_of_the_functionals": {"shifts_whose_sign_they_agree_on": 7, "shifts_whose_sign_they_disagree_on": 0, "their_mean_span": "0.07 eV, or 5% of the shifts' mean size"}, "clean_face's_top_atoms'_binding_energies_in_r²SCAN_eV": ["O bonded to H and 2 Al, 1.3 Å deep: 537.32", "O bonded to H and 2 Al, 2.4 Å deep: 537.54", "O bonded to H and Al, 0.0 Å deep: 536.31", "O bonded to H and Al, 0.5 Å deep: 537.19", "O bonded to H and 3 Al, 2.9 Å deep: 537.35", "O bonded to 3 Al, 2.8 Å deep: 535.97", "O bonded to 3 Al, 2.8 Å deep: 536.76", "O bonded to 2 Al, 2.5 Å deep: 535.84"], "structure": {"about": "In Å, with z along the outward normal. The atoms with lines are numbered, and the rest of the species and the slab's nearest atoms follow.", "cell_ang": [[10.363, 0.0, 0.0], [-0.074, 10.699, 0.0], [0.0, 0.0, 26.0]], "atoms": ["Si1 0.00 0.00 0.00", "Cl2 1.77 -1.02 -0.11", "C3 -0.20 0.83 1.63", "Cl4 1.35 3.52 -0.36", "C5 -1.45 1.72 1.70", "C6 -1.56 2.42 3.05", "O7 -0.04 1.17 -1.19", "H -0.69 3.06 3.22", "H -1.62 1.70 3.87", "H -2.45 3.05 3.09", "H -2.34 1.11 1.53", "H -1.41 2.47 0.91", "H -0.22 0.06 2.41", "H 0.70 1.43 1.79", "Cl -1.53 -1.30 -0.38", "H 0.47 2.02 -0.83", "Al -0.35 1.15 -3.14", "H 0.69 3.14 -2.18", "O 0.59 2.77 -3.11", "H -2.49 1.36 -2.00", "O 0.28 -0.59 -3.16", "O -2.18 0.90 -2.79", "H 3.54 5.15 -1.05", "H -2.83 -4.08 -0.53", "O -2.65 -1.66 -3.49", "Al -0.94 -1.84 -3.70", "O 2.84 -2.49 -3.12", "H 5.34 2.37 -0.36", "O 4.28 5.01 -1.64", "Al 1.93 -1.06 -3.70", "O 3.29 -0.06 -3.23"]}, "run_times": ["the ground state of a slab in VASP, in PBEsol and then r²SCAN and then HSE06, with its answer to a field (125 atoms): 1,322 s on 16 vCPUs (AMD EPYC).", "a core hole of a slab in VASP, in PBEsol and then r²SCAN and then HSE06, 7 runs (125 atoms): 468 to 687 s each on 16 vCPUs (AMD EPYC)."]}